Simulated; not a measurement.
{"formula": "RbVBP2O8(OH)", "space_group": "P2_1/c", "property": "electronic permittivity and Born charges", "method": {"name": "HSE06 perturbation theory, with the ions held, on the structure from r²SCAN+U (U = 1 eV on V), in its magnetic order", "program": "dft", "known_error": "In our tests of HSE06 on 15 magnetic insulators, beside four in which it gave no value or didn't finish, the electronic permittivity was typically 6% from the measured one, and no crystal's mean error was much over 10%, except in two compounds of Eu, whose values were 20 and 51% too high, but no tested crystal was molecular or hydrogen-bonded."}, "notes": ["The indices and the reflectance, at normal incidence, hold well below the gap and above the vibrations, and the polarisability is by Clausius and Mossotti's relation. A single permittivity is a mean over directions, and the single index and the reflectance follow from the mean electronic permittivity. The principal indices are listed lowest first, and the birefringence is their spread.", "Tensors have x along a and y in the plane of a and b, and a Born tensor is that of the atom at its site's listed position, with a row for each direction of the field. An element's sites are numbered in the structure's order.", "The structure's stability wasn't tested in HSE06.", "The remaining notes are on the crystal's structure and ground state.", "In our tests on oxides, the gap in r²SCAN with a U missed measured ones by 0.5 eV on average, and was about as often too wide as too narrow.", "r²SCAN+U can choose the wrong magnetic order, or give one to a crystal that really has none."], "caution": "The crystal's structure or ground state is in some doubt; see the notes after the results.", "structure": {"cell": {"a": 9.43, "b": 8.344, "c": 9.708, "beta": 101.94}, "sites": [["Rb", "4e", 0.1886, 0.0999, 0.0644], ["V", "4e", 0.2096, 0.6511, 0.9382], ["H", "4e", 0.4016, 0.0807, 0.5082], ["B", "4e", 0.3341, 0.061, 0.6965], ["P", "4e", 0.0747, 0.5615, 0.2101], ["P", "4e", 0.4211, 0.7414, 0.721], ["O", "4e", 0.0741, 0.5148, 0.808], ["O", "4e", 0.0894, 0.6643, 0.0829], ["O", "4e", 0.1035, 0.6533, 0.3485], ["O", "4e", 0.1896, 0.0789, 0.7257], ["O", "4e", 0.315, 0.0527, 0.5409], ["O", "4e", 0.3513, 0.6314, 0.8128], ["O", "4e", 0.3595, 0.7162, 0.5653], ["O", "4e", 0.4128, 0.2071, 0.7488], ["O", "4e", 0.4112, 0.5806, 0.2649]], "relaxed_in": "r²SCAN+U (U = 1 eV on V)", "starting_structure": "a measured one from the Crystallography Open Database"}, "values": {"electronic_permittivity": 2.61, "refractive_index": 1.62, "principal_refractive_indices": [1.588, 1.619, 1.638], "birefringence": 0.05, "reflectance_below_the_gap": 0.055, "electronic_polarisability_Å3_per_formula_unit": 15.6, "electronic_permittivity_tensor": [[2.62, 0, 0.01], [0, 2.52, 0], [0.01, 0, 2.68]], "born_charges_e": [{"site": "Rb", "mean": 1.28, "tensor": [[1.19, -0.01, -0.02], [-0.05, 1.39, 0.09], [-0.02, 0.04, 1.27]]}, {"site": "V", "mean": 3.63, "tensor": [[3.58, 0.37, 0.07], [0.43, 3.1, -0.03], [0.02, -0.01, 4.22]]}, {"site": "H", "mean": 0.43, "tensor": [[0.41, 0.06, 0.01], [0.06, 0.42, 0.01], [0, 0, 0.44]]}, {"site": "B", "mean": 2.52, "tensor": [[2.7, 0.53, 0.22], [0.24, 2.73, -0.03], [0.12, 0.18, 2.12]]}, {"site": "P1", "mean": 3.85, "tensor": [[3.94, 0.34, -0.27], [0.61, 3.47, 0.58], [0.1, 0.18, 4.14]]}, {"site": "P2", "mean": 3.73, "tensor": [[3.83, 0.24, 0.21], [-0.59, 3.46, -0.51], [0.19, -0.64, 3.88]]}, {"site": "O1", "mean": -1.89, "tensor": [[-2.43, -0.99, -0.49], [-1.06, -1.69, -0.69], [-0.52, -0.57, -1.56]]}, {"site": "O2", "mean": -1.8, "tensor": [[-1.62, -0.27, 0.78], [-0.36, -1.25, 0.5], [0.76, 0.48, -2.51]]}, {"site": "O3", "mean": -1.89, "tensor": [[-1.19, -0.22, -0.05], [-0.39, -2.05, -1.08], [-0.22, -1.06, -2.43]]}, {"site": "O4", "mean": -1.66, "tensor": [[-2.4, -0.48, 0.12], [-0.41, -1.52, 0.04], [0.05, -0.04, -1.07]]}, {"site": "O5", "mean": -1.22, "tensor": [[-0.89, -0.27, -0.13], [-0.14, -1.21, -0.17], [-0.06, -0.3, -1.56]]}, {"site": "O6", "mean": -1.81, "tensor": [[-2.14, -0.41, 0.84], [-0.2, -1.28, 0.38], [0.89, 0.53, -2.01]]}, {"site": "O7", "mean": -1.75, "tensor": [[-1.4, 0.14, -0.62], [0.27, -1.25, 0.44], [-0.65, 0.4, -2.61]]}, {"site": "O8", "mean": -1.79, "tensor": [[-2.44, -0.74, -0.52], [-0.85, -1.74, -0.45], [-0.53, -0.44, -1.18]]}, {"site": "O9", "mean": -1.61, "tensor": [[-1.15, -0.17, -0.15], [-0.38, -2.57, -0.14], [-0.14, -0.21, -1.12]]}]}, "ground_state": {"method": "r²SCAN+U", "program": "dft", "energy_above_hull_meV_per_atom": 0, "magnetic_order": "ferromagnetic", "kind_of_order_is_decided_in_this_method": false}, "notes_on_the_results": {"notes": ["The remaining notes are on the crystal's structure and ground state.", "The magnetic order is undecided, since the lowest states are too close to rank with confidence."]}, "run_times": {"this_property": ["HSE06 single point (60 atoms, 8 k-points, spin-polarised): 48 min on 16 vCPUs (Intel Xeon).", "HSE06 DFPT permittivity and Born charges with their ground state (60 atoms, 8 k-points, further k-points of its own for the field's response, spin-polarised): 21 min on 32 vCPUs (Intel Xeon).", "Together these used 24 vCPU-hours."]}}